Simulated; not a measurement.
{"property": "core-level binding energies and their shifts (XPS)", "surface": "bare Pd(111)", "species": "HCOOH (formic acid), adsorbed whole. 1 of its O is bonded to 1 Pd of the surface.", "structure_from": "r²SCAN+rVV10 in our DFT code relaxed it, after a search with a learned potential. It's the lowest structure found in which the adsorbate stays whole, and its reactions, which may lead lower, weren't searched for. In that functional it lies at -0.81 eV from the clean slab and the free adsorbate.", "series": ["Core levels after adsorption of HCOOH on the close-packed faces of bare metals, changing the metal"], "slab": "The slab was cut from the bulk crystal, with 4 atomic layers. The lowest 2 are held at the bulk's places. Here its cell has 64 Pd, 2 O, C and 2 H in all, on 1.05 nm², which makes 0.95 of the added species per nm².", "definition": "A binding energy is the energy that takes one electron out of that atom's core shell, with the other electrons relaxed and the nuclei held, as in the main line of an X-ray photoelectron spectrum (XPS). It counts from the Fermi level. For a shift from a gas, the clean face's work function is added. A shift is this line less the other, so that a positive one is a higher binding energy. Its initial-state part is the change in the depth of the shell's Kohn–Sham level without a hole, and its final-state part is the rest, which is negative where the hole is better screened. Satellites, multiplets and vibrations are left out.", "method": "Plane-wave PAW DFT in VASP 6.6.1, in r²SCAN, RPBE and PBEsol, all on that one structure, with a cutoff of 450 eV, real-space projectors, Gaussian smearing of 0.15 eV, a shifted 3×3 mesh, and the Coulomb kernel cut off across the vacuum. The PAW files are Pd, O, C and H. Each energy is the difference of two self-consistent total energies, with and without the hole (ΔSCF). The hole is spherical and has no spin, and the rest of the core is frozen. The runs have no spin. The electron goes to the Fermi level. Our own classical correction, for a charge and its mirror image with the calculated dipole, takes out the repulsion of the hole's periodic images. Charges are Bader's, from critic2, and count the hole's own. They're only a rough guide to a shift, since a hole makes its atom's basin swell, and the border between two atoms of one element moves easily. So a species' gain of Bader electrons overstates what the hole draws from the slab, most of all where its atom is bonded to the surface. A bond here is a distance within about 0.4 Å of the sum of two covalent radii.", "scale": "The calculation gives only differences, so each functional is made to match one measured line of each element, which no shift depends on: O 1s at 539.9 eV in H2O gas (as given by Ozaki et al., 2016); C 1s at 290.84 eV in CH4 gas (as given by Wang and Chong, 2025); Pd 3d5/2 at 335.08 eV from the Fermi level in palladium (as given by NIST Technical Note 1289).", "known_errors": "Our lab check was on faces of metals, clean and with atoms or small molecules. r²SCAN missed 19 measured shifts of the substrate's own top atoms by 0.07 eV on average, or 20% of their mean size (RPBE by 0.06 eV and PBEsol by 0.06 eV), and by 0.1 at most, and had the right sign in 15 of the 15 of 0.2 eV or more. It missed 34 binding energies by 0.20 eV on average, or 0.05% (RPBE by 0.26 eV and PBEsol by 0.27 eV), and by 0.7 at most. In a change of those from one species or surface to another it missed by 0.29 eV, or 23% of the changes' mean size. That met our own marks. On the molecules by which we chose the PAW files, r²SCAN's shifts differed on average from those of all-electron PySCF, whose whole core relaxes, by 0.03 eV for O (2%; 8 molecules; 0.05 eV in the final-state part alone), 0.05 eV for C (1%; 10 molecules; 0.03 eV in the final-state part alone) and 0.12 eV for Pd (in a shift of only 0.0; 2 molecules; 0.01 eV in the final-state part alone). In tests on Al, Cu or Ru, a line moved by 0.02 eV on average and 0.07 at most with the holes twice as far apart, at the same coverage (6 holes, in PBEsol); by 0.01 eV on average and 0.02 at most with a finer k-mesh (6 holes, in PBEsol); by 0.04 eV on average and 0.14 at most with a cutoff of 600 eV and exact projectors (6 holes, in r²SCAN). At the top of a tall species the holes' distance moved one by 0.11 eV. No thicker slab of a metal was tested. No shift of a surface species from a free molecule was checked against measurements, and such a one also has the error of the face's vacuum level. The lines are for this coverage, and include the field of the species in the other cells. In three PBEsol tests outside metals, a quarter of the coverage moved a line by 0.14 to 0.37 eV, or 14 to 27% of the species' change to the vacuum level. A line also depends on its structure: bonds 0.02 Å shorter moved one molecule's Hf 4f by 0.22 eV.", "substrate": {"about": "Its own lines are of a hole in a supercell of 64 atoms of the bulk crystal, at the slab's calculated lattice. The scales' crystals have lattices of their own, so even a pure metal's line can differ a little from the one that sets its scale.", "binding_energy_eV": {"Pd 3d5/2": {"r²SCAN": 335.09, "RPBE": 335.09, "PBEsol": 335.09}}, "clean_face's_work_function_eV": {"r²SCAN": 5.28, "RPBE": 5.08, "PBEsol": 5.4}, "work_function_with_the_species_in_r²SCAN_eV": 4.75}, "lines": [{"line": "O 1s", "atom": "O1", "which_is": "O in HCOOH, bonded to C, and to Pd of the surface", "atoms_like_it_with_itself": 1, "bond_lengths_ang": {"C": [1.22], "surface Pd": [2.2]}, "height_over_the_clean_face's_outermost_heavy_atom_ang": 2.3, "binding_energy_eV": {"r²SCAN": 531.95, "RPBE": 531.84, "PBEsol": 531.91}, "shifts": [{"from": "free HCOOH's O bonded to C", "eV": {"r²SCAN": -1.65, "RPBE": -1.88, "PBEsol": -1.66}, "initial-state_part_in_r²SCAN_eV": 1.64, "final-state_part_in_r²SCAN_eV": -3.29}], "in_r²SCAN": {"bader_charge_without_and_with_the_hole_e": [-1.16, -0.72], "species'_gain_of_bader_electrons_with_the_hole": 0.57, "correction_for_the_hole's_images_already_included_eV": -0.02}}, {"line": "C 1s", "atom": "C2", "which_is": "C in HCOOH, bonded to H and 2 O", "atoms_like_it_with_itself": 1, "bond_lengths_ang": {"H": [1.1], "O": [1.22, 1.3]}, "height_over_the_clean_face's_outermost_heavy_atom_ang": 3.1, "binding_energy_eV": {"r²SCAN": 287.59, "RPBE": 287.35, "PBEsol": 287.41}, "shifts": [{"from": "free HCOOH's C bonded to H and 2 O", "eV": {"r²SCAN": -2.86, "RPBE": -3.01, "PBEsol": -2.78}, "initial-state_part_in_r²SCAN_eV": 1.18, "final-state_part_in_r²SCAN_eV": -4.04}], "in_r²SCAN": {"bader_charge_without_and_with_the_hole_e": [1.62, 0.38], "species'_gain_of_bader_electrons_with_the_hole": 0.85, "correction_for_the_hole's_images_already_included_eV": -0.01}}, {"line": "O 1s", "atom": "O3", "which_is": "O in HCOOH, bonded to H and C", "atoms_like_it_with_itself": 1, "bond_lengths_ang": {"H": [1.01], "C": [1.3]}, "height_over_the_clean_face's_outermost_heavy_atom_ang": 2.9, "binding_energy_eV": {"r²SCAN": 533.12, "RPBE": 533.04, "PBEsol": 533.0}, "shifts": [{"from": "free HCOOH's O bonded to H and C", "eV": {"r²SCAN": -2.36, "RPBE": -2.53, "PBEsol": -2.37}, "initial-state_part_in_r²SCAN_eV": 0.87, "final-state_part_in_r²SCAN_eV": -3.23}], "in_r²SCAN": {"bader_charge_without_and_with_the_hole_e": [-1.22, -0.79], "species'_gain_of_bader_electrons_with_the_hole": 0.54, "correction_for_the_hole's_images_already_included_eV": -0.05}}, {"line": "Pd 3d5/2", "atom": "Pd4", "which_is": "surface Pd bonded to 9 Pd, and to O of the species", "atoms_like_it_with_itself": 1, "bond_lengths_ang": {"Pd": "2.77 to 2.81", "species O": [2.2]}, "height_over_the_clean_face's_outermost_heavy_atom_ang": 0.1, "binding_energy_eV": {"r²SCAN": 335.05, "RPBE": 335.02, "PBEsol": 335.04}, "shifts": [{"from": "the substrate's own line", "eV": {"r²SCAN": -0.03, "RPBE": -0.06, "PBEsol": -0.05}, "initial-state_part_in_r²SCAN_eV": -0.03, "final-state_part_in_r²SCAN_eV": 0.0}], "in_r²SCAN": {"bader_charge_without_and_with_the_hole_e": [0.13, 0.28], "correction_for_the_hole's_images_already_included_eV": 0.0}}], "agreement_of_the_functionals": {"shifts_whose_sign_they_agree_on": 3, "shifts_whose_sign_they_disagree_on": 0, "other_shifts_within_0.1_eV_of_zero_in_one_or_more": 1, "their_mean_span": "0.16 eV, or 9% of the shifts' mean size"}, "clean_face's_top_atoms'_binding_energies_in_r²SCAN_eV": ["Pd bonded to 9 Pd, 0.0 Å deep: 334.83", "Pd bonded to 12 Pd, 2.2 Å deep: 335.02"], "structure": {"about": "In Å, with z along the outward normal. The atoms with lines are numbered, and the rest of the species and the slab's nearest atoms follow.", "cell_ang": [[11.004, 0.0, 0.0], [-5.502, 9.529, 0.0], [0.0, 0.0, 21.0]], "atoms": ["O1 0.00 0.00 0.00", "C2 -0.01 -0.89 0.84", "O3 -0.02 -2.18 0.62", "Pd4 0.02 -0.23 -2.19", "H -0.01 -2.36 -0.37", "H -0.02 -0.66 1.91", "Pd -1.37 -2.63 -2.28", "Pd 1.40 -2.63 -2.28", "Pd -1.37 2.17 -2.28", "Pd 2.78 -0.23 -2.28", "Pd -2.75 -0.23 -2.28", "Pd 1.40 2.17 -2.28", "Pd 0.01 -1.80 -4.50", "Pd 1.38 0.57 -4.51", "Pd -1.36 0.57 -4.51", "Pd 0.02 -5.00 -2.27"]}, "run_times": ["the ground state of a slab in VASP, in PBEsol and then RPBE and then r²SCAN (69 atoms): 1,469 s on 16 vCPUs (Intel Xeon).", "a core hole of a slab in VASP, in PBEsol and then RPBE and then r²SCAN, 4 runs (69 atoms): 1,588 to 3,049 s each on 16 vCPUs (AMD EPYC, Intel Xeon)."]}